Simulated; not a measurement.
{"formula": "RbI", "space_group": "Fm-3m", "property": "the electronic and static permittivities, Born charges and optical vibrations at Γ", "method": {"name": "the dielectric response, starting from the crystal as relaxed in r²SCAN0", "program": "our DFT code", "run_in": "r²SCAN0", "as_run": ["Our DFT code calculated the response to a field and the vibrations at Γ by perturbation theory in r²SCAN0, for the relaxed crystal."], "by_quantity": ["birefringence: r²SCAN0, of the electrons alone, at long wavelengths; in size", "refractive index: r²SCAN0, of the electrons alone, at long wavelengths"], "in_general": "Perturbation theory gives the electronic permittivity and, except in most magnets, the Born charges. Where it can't take the ground state's functional, another stands in. Harmonic vibrations give the ions' part. Against measurements, r²SCAN's electronic permittivity was typically 5% off (HSE06's 2%), at worst 31% high or 66% low, and the top frequency 3%. Across 120 crystals, r²SCAN's static permittivity was typically 4% off below 20, and 21% above. Our DFT code gives the electrons' response and force constants. A repeat uses VASP. Our own scripts take slopes where runs give only forces or Berry phases, impose symmetry and sum rules, find the modes, and apply Gonze and Lee's formulas."}, "notes": ["Our DFT code calculated the response to a field and the vibrations at Γ by perturbation theory in r²SCAN0, for the relaxed crystal."], "values": {"electronic_permittivity": 2.57, "static_permittivity": 4.8, "refractive_index": 1.603, "birefringence": 0, "lowest_optical_vibration_at_Γ_in_cm⁻¹": 75, "highest_vibration_at_Γ_without_the_longitudinal_shift_in_cm⁻¹": 75, "highest_vibration_at_Γ_with_the_longitudinal_shift_in_cm⁻¹": 102}, "structure": {"cell": {"a": 7.385}, "sites": [["Rb", "4a", 0, 0, 0], ["I", "4b", 0.5, 0.5, 0.5]], "relaxed_in": "r²SCAN0", "starting_structure": "a measured one from the Crystallography Open Database"}, "notes_on_the_results": {"notes": ["Electronic permittivity ε∞, with the ions held: 2.57. Well below the gap and above the vibrations, the mean gives a refractive index of 1.603.", "Born charges in e, as means over directions: Rb +1.14, I −1.14.", "Static permittivity, with the ions free and the cell held: 4.77. The ions' part comes from the vibration at 75 cm⁻¹, whose kinetic energy is 60% Rb and 40% I.", "Optical vibrations at Γ, without the longitudinal shift, in cm⁻¹: 75* (×3). Those marked * are infrared-active. With the field that a long polar wave brings, the highest frequency in any direction is 102 cm⁻¹."]}, "run_times": {"this_calculation": ["Our DFT code, r²SCAN0 DFPT Γ-point phonons with their ground state (2 atoms, 5×5×5 k-mesh): 39 s on 16 vCPUs (Intel Xeon).", "Our DFT code, r²SCAN0 single point (2 atoms, 3×3×3 k-mesh): 3 s on 16 vCPUs (Intel Xeon).", "Our DFT code, r²SCAN0 DFPT permittivity and Born charges with their ground state, 2 runs (2 atoms): 12 s (3×3×3 k-mesh) and 2.0 min (5×5×5 k-mesh) on 16 vCPUs (Intel Xeon).", "Together these used 46 vCPU-minutes."]}}